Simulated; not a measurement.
{"formula": "Zr4RhBi2", "space_group": "I4/mcm", "property": "optical response and colour of a metal", "method": {"name": "r²SCAN", "program": "dft", "known_error": "In our tests on 21 metals, its reflectance near 633 nm missed the measured one by 4 percentage points in the median, but by 19 to 28 in copper, TiN and AuAl₂, and in an earlier test by 38 in VN."}, "notes": ["The spectrum is that of independent particles, without local fields or spin–orbit coupling. The free electrons' damping isn't calculated, but taken as 0.1 eV. The transitions between bands are smeared by 0.1 eV, and their lifetimes, which would smooth peaks and dips, are left out.", "A reflectance is a flat surface's at normal incidence, and the colour is that of its mirror reflection in daylight. They and ε are means over polarisations. The film is free-standing and has that mean ε, and the sunlight is AM1.5G. The sphere is far smaller than the wavelength, and a value for a range is a mean over photon energy. The dip is the lowest clear local minimum from 390 to 750 nm, and its place is only rough.", "The lowest plasmon is taken as the first energy at which ε₁ rises through zero with an ε₂ under 2, or under 5 if that zero is sharp. The strongest peak of energy loss can lie far higher. Over 8 eV ε₁ often grazes zero, so the plasmon can be many eV wide, and another zero could have counted. Its energy hasn't been tested against measurement."], "values": {"unscreened_plasma_energy_of_free_electrons_eV": 2.03, "least_unscreened_plasma_energy_over_polarisations_eV": 1.54, "polarisation_of_plasmon_and_onset": "along c", "lowest_plasmon_eV": 15.42, "interband_onset_eV": null, "reflectance_percent": {"450 nm": 43, "550 nm": 46, "633 nm": 50, "650 nm": 50}, "permittivity_at_633_nm": {"ε1": 3.7, "ε2": 19}, "dip_in_reflectance": {"wavelength_nm": 440, "reflectance_percent": 43}, "interband_ε2": {"0.5 eV": 37, "0.75 eV": 40, "1 eV": 37, "1.25 eV": 28, "1.5 eV": 28, "2 eV": 19, "3 eV": 15, "5 eV": 14}, "colour_CIELAB": {"L*": 74, "a*": 2, "b*": 3, "C*": 4}, "sunlight_absorbed_by_an_opaque_piece_percent": 48, "daylight_through_a_10_nm_film_percent": 27, "width_of_hyperbolic_range_eV": 0.0, "absorption_of_a_small_sphere_in_water_um2_per_um3": {"400 to 700 nm": 13, "700 to 1350 nm": 4.9}, "mean_interband_ε2_from_800_to_2500_nm": 34}, "structure": {"cell": {"a": 11.207, "c": 5.337}, "sites": [["Zr", "16k", 0.0836, 0.202, 0], ["Rh", "4a", 0, 0, 0.25], ["Bi", "8h", 0.1416, 0.6416, 0]], "relaxed_in": "r²SCAN", "starting_structure": "a calculated one, made by putting other elements into a structure from the Materials Project or the Crystallography Open Database and relaxing it with the learned potential PET-OMat"}, "ground_state": {"method": "r²SCAN", "program": "dft", "energy_above_hull_meV_per_atom": 29, "magnetic_order": "none"}, "notes_on_the_results": {"notes": ["The free electrons' plasma energy is 2.03 eV (1.5 across c and 2.8 along c). The plasmon is given for light polarised along c, where the crystal conducts best. That polarisation's ε₁ first rises through zero at 0.30 eV, but with an ε₂ of 82 that is too damped to count as a plasmon. The lowest zero that is sharp, or has little loss, is the plasmon at 15.42 eV.", "For light polarised along c, the ε₂ of the transitions between bands is already over 1 at 0.3 eV, the lowest energy that is looked at, so no onset is given. A clear window, in which it stays under 1 just above the plasmon, is looked for only where the plasmon lies under 5 eV.", "At 633 nm, depending on the polarisation, it reflects 53% across c and 46% along c, a contrast of 7 points.", "The absorption of a small sphere of it in water has no strong, clear peak between 0.5 and 5 eV, but rises to 38 μm² per μm³ by 5 eV. The sphere's plasmon needs ε₁ near −3.5 and a small ε₂.", "From 3.52 eV to 4.41 eV, ε₁ is negative for one polarisation and positive for another, and that is the widest of several such stretches. But to count as hyperbolic it has to be larger in size than ε₂ in both, and no such range is 0.05 eV wide. Within that stretch it comes nearest at 3.88 eV, where ε is 3.3 + 15i across c and −3.1 + 15i along c."]}, "run_times": {"this_property": ["r²SCAN single point with independent-particle optics (14 atoms, 180 k-points, 90-point k-mesh for the optics, 241 bands, k·p interpolation between the k-points): 2.9 min on 4 vCPUs (AMD EPYC)."]}}